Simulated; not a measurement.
{"formula": "YPS", "space_group": "Pnma", "property": "point defect", "of": {"defect": "P vacancy"}, "method": {"name": "r²SCAN supercell at one k-point, searched from several starting structures in PBEsol, corrected for its size, and set against HSE06's band edges", "program": "VASP 6.6.1, with our DFT code for the band edges and the permittivity, and pydefect 0.10.1 for the correction"}, "notes": ["Charges from +3 to −1 were calculated, in a supercell of 96 atoms whose images lie 10.8 Å apart. There, at one mean-value k-point, away from Γ, VASP relaxed 16 defect structures with PBEsol, and then, with r²SCAN, the best at each charge that the defect held. A relaxation stops, often at its first step in the second functional, once it is predicted to gain under 4 meV more in the first or 8 meV in the second, and that gain is counted. One that runs out of steps may have up to 50 meV left. The size correction (after Kumagai and Oba) uses a static permittivity of 15.5 to 19.5 by axis, from our DFT code's perturbation theory with r²SCAN. That functional gives this crystal a direct gap of only 0.55 eV, so the permittivity is a rough one, from a coarse k-mesh that avoids the points of high symmetry."], "caution": "Some of these results are doubtful; see the notes after them.", "structure": {"cell": {"a": 5.378, "b": 5.335, "c": 16.744}, "sites": [["Y", "4c", 0.0124, 0.25, 0.147], ["Y", "4c", 0.4855, 0.25, 0.8619], ["P", "8d", 0.2043, 0.5386, 0.9972], ["S", "4c", 0.0089, 0.25, 0.3162], ["S", "4c", 0.4867, 0.25, 0.6888]], "relaxed_in": "r²SCAN", "starting_structure": "a calculated one from the Materials Project"}, "values": {"host_band_gap_eV": 0.9, "stable_charges": [1, 0, -1], "transition_levels": [{"charges": "+1/0", "above_valence_band_eV": 0.32, "below_conduction_band_eV": 0.58}, {"charges": "0/-1", "above_valence_band_eV": 0.45, "below_conduction_band_eV": 0.45}], "formation_energy_with_fermi_level_at_valence_band_top_eV": {"+3": 1.42, "+2": 1.07, "+1": 0.86, "0": 1.18, "-1": 1.63}, "formation_energy_with_fermi_level_in_mid_gap_eV": 1.18, "growth_for_these_energies": {"favours_the_defect": "most", "chemical_potentials_from_elements_at_0_K_eV": {"P": -0.23}, "in_equilibrium_with": ["solid YP from the Materials Project", "solid Y₂S₃ (structure by analogy)"]}, "opposite_growth": {"chemical_potentials_from_elements_at_0_K_eV": {"P": 0.0}, "in_equilibrium_with": ["elemental P"], "adds_to_formation_energy_eV": 0.23}, "unpaired_electrons": {"+1": 0, "0": 1, "-1": 0}, "capture_of_a_carrier": {"charge_before": -1, "captures": "hole", "zero_phonon_line_eV": 0.45, "relaxation_energy_eV": 0.21, "mean_phonon_energy_meV": 21, "huang_rhys_factor": 10.2, "classical_barrier_to_nonradiative_capture_eV": 0.07, "emission_peak_if_radiative_eV": null, "emission_width_at_300_K_eV": null}}, "ground_state": {"method": "r²SCAN", "program": "our DFT code", "energy_above_hull_meV_per_atom": 0, "magnetic_order": "none"}, "notes_on_the_results": {"notes": ["Aligned by the mean electrostatic potential, HSE06's valence-band top lies 0.25 eV below r²SCAN's, and its conduction-band bottom 0.13 eV above r²SCAN's, whose gap is 0.52 eV with the supercell's settings. Unless it is said below, a deep level stays put while those edges move, so its depth changes by that edge's shift.", "At a charge of +1, one P atom nearby moves 1.1 Å, to lie between two empty sites, and then has 2 P at 2.30 to 2.33 Å and 1 Y at 2.72 Å. At a charge of 0, with one unpaired electron and 54% of the atoms' spin on two P, its 2 nearest P (at first 2.25 Å away) move about 0.05 Å outwards. At a charge of −1, its 2 nearest P (at first 2.25 Å away) move about 0.1 Å outwards.", "At a charge of −1 the defect can capture a hole from the valence-band top, which frees 0.45 eV. The atoms then move, by 1.9 amu^½ Å in mass-weighted distance, and give 0.21 eV to phonons, so the emission peaks at 0.24 eV. Of that relaxation, 0.05 eV is the correction for the cell's size, mostly for the ions' polarisation beyond it. The motion and its forces are only those within the cell. By the forces that set off that motion, the phonons' mean energy is 21 meV, and so the Huang–Rhys factor is 10. That makes the band 0.16 eV wide at half its height in the cold, and 0.25 eV at 300 K. The two states' parabolas cross 0.07 eV up, which is the classical barrier to capture without light. Any error in HSE06's gap passes into these energies. Stiff modes rule the phonons' mean energy, so the Huang–Rhys factor is a lower bound. By these energies so much of what the capture frees goes to phonons that it would hardly give light, so its peak and width are only for information. In our tests in GaN, this method's emission peaks were 0.15 to 0.9 eV too low.", "At a charge of +3 and +2, where it isn't stable, the last carriers may be the band's own, which only so small a cell holds near the defect. The charge 0 is stable by only 0.07 eV, which is within this method's error, so it may not be stable at all. Only the nearest neighbours are listed, so longer bonds may be left out.", "The remaining notes are on the crystal's structure and ground state.", "At its size, the gap in r²SCAN is typically 20 to 40% too narrow, by our tests, and can be under half the real one."], "on_the_method": {"known_error": "This sort of defect wasn't checked systematically, but donors' levels deeper than 0.1 eV were 0.4 eV from measured ones on average, and anion vacancies' 0.6 eV; formation energies were 0.5 eV off for Schottky and Frenkel pairs, nearly all in halides, and a like calculation of neutral oxygen vacancies was 0.8 eV off."}}, "run_times": {"this_property": ["Our DFT code, r²SCAN single point (24 atoms, 18 k-points): 8 s on 4 vCPUs (AMD EPYC 9R45).", "Our DFT code, HSE06 single point with band energies (24 atoms, 36 k-points, bands at 3 k-points): 4.9 min on 32 vCPUs (Intel Xeon).", "Our DFT code, r²SCAN single point with band energies (24 atoms, 36 k-points, bands at 4 k-points): 21 s on 4 vCPUs (Intel Xeon).", "Our DFT code, r²SCAN DFPT permittivity and Born charges with their ground state (24 atoms, 18 k-points): 3.3 min on 16 vCPUs (Intel Xeon).", "Our DFT code, r²SCAN DFPT Γ-point phonons with their ground state (24 atoms, 18 k-points): 28 min on 16 vCPUs (Intel Xeon).", "pydefect, finite-size charge corrections, 41 runs: 2 to 4 s each on 4 vCPUs, summing to 2.0 min.", "Its runs, timed or not, include those on the perfect crystal, and any on an element, but not those behind its hull of competing phases."]}}